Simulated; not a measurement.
{"formula": "Pb2P2S6", "space_group": "P2_1/c", "property": "spin–orbit splittings at the band edges", "method": {"name": "r²SCAN with spin–orbit coupling", "program": "dft", "known_error": "In our tests on 11 semiconductors with no atom heavier than tellurium, r²SCAN's split-off energies were typically 5% under the measured ones (in Carrier and Wei, arXiv:cond-mat/0403409), while its gaps are usually too narrow, and its spin splittings have had only one test against measurement (Sakano et al., arXiv:1205.3005)."}, "notes": ["The bands, and so the gap, were made self-consistent with spin–orbit coupling, with no atom moved.", "The crystal has an inversion, which with time reversal keeps every level twofold, so no band's spins are split.", "Coordinates of k are in the reciprocal axes of the conventional cell.", "The remaining notes are on the crystal's structure and ground state.", "The gap in r²SCAN is typically 20 to 30% too narrow, by our tests.", "With spin–orbit coupling a gap in r²SCAN is usually too narrow, so it needn't be nearer the real one than the gap without."], "values": {"r²SCAN_gap_without_the_coupling_eV": 2.57, "r²SCAN_gap_with_the_coupling_eV": 2.24, "valence_top_at": "near k = (0.21, 0.5, −0.42)", "conduction_bottom_at": "near k = (0.42, 0, −0.67)", "valence_spin_splitting_meV": 0, "valence_spin_splitting_coefficient_α_eV_Å": 0, "conduction_spin_splitting_meV": 0, "conduction_spin_splitting_coefficient_α_eV_Å": 0}, "measured": ["Measured: band gap 2.46 eV (monoclinic).", "Measured: band gap 2.6 eV."], "structure": {"cell": {"a": 6.721, "b": 7.549, "c": 11.405, "beta": 124.42}, "sites": [["Pb", "4e", 0.2159, 0.1212, 0.2509], ["P", "4e", 0.1287, 0.6084, 0.0657], ["S", "4e", 0.0888, 0.1997, 0.9402], ["S", "4e", 0.278, 0.6905, 0.9625], ["S", "4e", 0.3665, 0.5034, 0.2598]], "relaxed_in": "r²SCAN", "starting_structure": "a calculated one from the Materials Project"}, "ground_state": {"method": "r²SCAN", "program": "dft", "energy_above_hull_meV_per_atom": 0, "magnetic_order": "none"}, "notes_on_the_results": {"notes": ["Without the coupling, neither edge is a threefold level that lies clear of the other bands, so no split-off energy is given."]}, "run_times": {"this_property": ["r²SCAN+SOC single point with band energies (20 atoms, 24 k-points, with a search for the band edges over many further k-points): 28 s on 16 vCPUs (Intel Xeon)."]}}